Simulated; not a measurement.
{"guest": "Zn", "face": "MnP-type RhSi(011)", "about": "Zn in place of Rh, from the face inwards. That bears on whether it gathers at the face of a growing film of RhSi, or is buried in it. The face was cut from the crystal with a = 5.57, b = 3.11, c = 6.39 Å, with Si outermost.", "method": "Plane-wave PAW DFT in VASP 6.6.1, with its usual datasets at 450 eV. rev-vdW-DF2 made the structures, from the proposals of the learned potential PET-MAD. RPBE, BEEF-vdW and r²SCAN+rVV10 are single points on those, with all lengths scaled to each one's own lattice. The face is an ideal one, in a small cell with no other defect, and energies are electronic unless they say otherwise. The slab is Rh32Si32, 9.8 Å thick with its lowest 20 atoms held, in a cell of 0.79 nm² by 23.6 Å. Its k-mesh is 3×3 for structures and 4×4 shifted for energies, which are extrapolated from a Gaussian smearing of 0.2 eV, and have a dipole correction. The slab's runs have no spin, and each state was tested for a magnet from one start in rev-vdW-DF2. Against rev-vdW-DF2's, lengths are +0.8% in RPBE, +0.5% in BEEF-vdW, -0.5% in r²SCAN+rVV10. The guest is counted from solid Zn, and the atom that it replaces from solid Rh, which needn't be in equilibrium with this compound.", "search": "One Rh atom was replaced in each of 3 of its planes. At each site, PET-MAD relaxed 32 starts up to 1.5 Å off the site, and DFT the lowest one or two that stayed within 2.4 Å of it and left the other atoms on theirs. Any structure in which whole planes of the film had slid was set aside, even if lower, since these values are for the unfaulted film. The guest may be lower between the atoms, on top of the face, or where a neighbour has filled the site, none of which is sought here, and nor is any barrier.", "known_errors": ["Our check against measurements, mostly quoted ones, had only lone atoms in pure metals, with no halogen and only two on a lattice site. It added the interstitials' zero-point energies. For the deepest H's energy against the enthalpy of solution in the bulk, in 14 cases (H), rev-vdW-DF2 was off by a mean 0.11 eV (24% of their mean size), and by 21% in the changes between them, which met our mark. The first figure is 42% in RPBE, 52% in BEEF-vdW and 23% in r²SCAN+rVV10. For the face's state against the deepest, beside the enthalpy of segregation, in 15 cases (C, S, Si and H), rev-vdW-DF2 was off by a mean 0.29 eV (23% of their mean size), and by 56% in the changes between them, which missed our mark. The first figure is 25% in RPBE, 25% in BEEF-vdW and 30% in r²SCAN+rVV10. Those on a lattice site were off by 0.70 eV (50%) and 0.75 eV (79%), against measurements that we had marked beforehand as weak.", "In random samples, the differences between a case's states and tops moved by a mean 0.01 eV (1% of their mean size) and at most 0.10 eV, in 174 cases, with two more k-points each way in rev-vdW-DF2. Lone atoms' formation energies then moved by a mean 0.01 eV (1% of their mean size) and at most 0.14 eV, in 171 cases. The Bader charges' grid wasn't tested.", "Our DFT code, a second code with its own datasets, differed on the energies between states and tops by a mean 0.02 eV (1% of their mean size) and at most 0.14 eV, in 122 cases, and in r²SCAN+rVV10 by a mean 0.02 eV (1% of their mean size) and at most 0.15 eV, in 122 cases. It didn't repeat the formation energies.", "On lattice sites, a larger slab moved those differences in rev-vdW-DF2 by a mean 0.11 eV (13% of their mean size) and at most 0.53 eV, in 18 cases, and the formation energies by a mean 0.09 eV (5% of their mean size) and at most 0.59 eV, in 20 cases.", "Between the atoms, a larger slab moved those differences in rev-vdW-DF2 by a mean 0.08 eV (4% of their mean size) and at most 0.37 eV, in 9 cases, and the formation energies by a mean 0.05 eV (4% of their mean size) and at most 0.20 eV, in 9 cases.", "With three times the starts, on the same potential, 1 of 119 states and 1 of 15 tops were new or over 0.05 eV lower."], "sites": [{"site_under_the_outermost_atoms_Å": 0.5, "the_guest_lies": "in the site", "formation_energy_eV": {"rev-vdW-DF2": 1.47, "RPBE": 1.61, "BEEF-vdW": 1.59, "r²SCAN+rVV10": 1.64, "range": "0.17 eV, 11% of their mean size", "signs": "agree"}, "energy_over_that_at_3.3_Å_eV": {"rev-vdW-DF2": -0.36, "RPBE": -0.25, "BEEF-vdW": -0.33, "r²SCAN+rVV10": -0.29, "range": "0.11 eV, 36% of their mean size", "signs": "agree"}, "in_rev-vdW-DF2": {"move_off_the_site_Å": 0.29, "height_over_the_clean_face's_outermost_atoms_Å": -0.28, "nearest_neighbours_Å": {"Si": [2.44, 2.49, 2.58, 2.66, 2.72], "Rh": [2.72, 2.83, 2.84]}, "bader_charge_e": 0.25, "largest_move_of_a_film_atom_Å": 0.21, "it_and_its_neighbours_Å": "Zn 0.00 0.00 -0.28; Si -0.19 2.14 -1.44; Si -2.36 -0.71 0.13; Si 1.04 -2.33 0.10; Si 2.34 -0.63 -1.39; Si -0.23 -1.39 -2.60; Rh 2.12 1.65 -0.71; Rh -2.36 1.53 -0.63; Rh -1.15 -2.56 -0.71"}}, {"site_under_the_outermost_atoms_Å": 0.8, "the_guest_lies": "in the site", "formation_energy_eV": {"rev-vdW-DF2": 1.35, "RPBE": 1.48, "BEEF-vdW": 1.47, "r²SCAN+rVV10": 1.46, "range": "0.13 eV, 9% of their mean size", "signs": "agree"}, "energy_over_that_at_3.3_Å_eV": {"rev-vdW-DF2": -0.47, "RPBE": -0.37, "BEEF-vdW": -0.45, "r²SCAN+rVV10": -0.47, "range": "0.10 eV, 23% of their mean size", "signs": "agree"}, "in_rev-vdW-DF2": {"move_off_the_site_Å": 0.29, "height_over_the_clean_face's_outermost_atoms_Å": -0.56, "nearest_neighbours_Å": {"Si": [2.45, 2.54, 2.56, 2.6, 2.74], "Rh": [2.73, 2.73, 2.83]}, "bader_charge_e": 0.27, "largest_move_of_a_film_atom_Å": 0.26, "it_and_its_neighbours_Å": "Zn 0.00 0.00 -0.56; Si 2.25 0.42 -1.43; Si -1.09 2.14 -1.40; Si 0.01 -2.45 0.18; Si -2.42 0.54 0.21; Rh -2.12 -1.71 -0.44; Rh 1.15 2.48 -0.51; Si -1.21 -1.40 -2.58; Rh 2.19 -1.79 -0.50"}}, {"site_under_the_outermost_atoms_Å": 3.3, "the_guest_lies": "in the site", "formation_energy_eV": {"rev-vdW-DF2": 1.82, "RPBE": 1.85, "BEEF-vdW": 1.92, "r²SCAN+rVV10": 1.93, "range": "0.11 eV, 6% of their mean size", "signs": "agree"}, "in_rev-vdW-DF2": {"move_off_the_site_Å": 0.15, "height_over_the_clean_face's_outermost_atoms_Å": -3.18, "nearest_neighbours_Å": {"Si": [2.5, 2.53, 2.58, 2.62, 2.64, 2.68], "Rh": [2.74, 2.74, 2.81, 2.83]}, "bader_charge_e": 0.29, "largest_move_of_a_film_atom_Å": 0.25, "it_and_its_neighbours_Å": "Zn 0.00 0.00 -3.18; Si 0.05 2.38 -2.43; Si -2.23 -0.50 -4.27; Si 1.30 0.41 -5.37; Si -0.92 -1.47 -1.21; Si 2.48 -0.53 -2.44; Si 1.14 -2.17 -4.24; Rh -0.93 0.88 -0.76; Rh -1.12 -2.49 -3.45; Rh 2.20 1.72 -3.45; Rh -2.18 1.79 -3.44"}}], "run_times": ["rev-vdW-DF2 single points on a crystal at several volumes in VASP, 3 runs (1 to 8 atoms): 361 to 872 s each on 16 vCPUs (AMD EPYC).", "RPBE single points on a crystal at several volumes in VASP, 3 runs (1 to 8 atoms): 28 to 295 s each on 16 vCPUs (AMD EPYC, Intel Xeon).", "BEEF-vdW single points on a crystal at several volumes in VASP, 3 runs (1 to 8 atoms): 242 to 846 s each on 16 vCPUs (AMD EPYC, Intel Xeon).", "r²SCAN+rVV10 single points on a crystal at several volumes in VASP, 3 runs (1 to 8 atoms): 82 to 819 s each on 16 vCPUs (AMD EPYC).", "a search with the learned potential PET-MAD, 4 runs (64 atoms): 43 to 90 s each on 16 vCPUs (AMD EPYC).", "rev-vdW-DF2 relaxation of a slab in VASP, with the learned potential PET-MAD choosing the steps, 5 runs (64 atoms): 979 to 1,512 s each on 16 vCPUs (AMD EPYC, Intel Xeon).", "rev-vdW-DF2 single point on a slab in VASP, with Bader's charges by critic2, 4 runs (64 atoms): 503 to 755 s each on 16 vCPUs (AMD EPYC, Intel Xeon).", "RPBE, BEEF-vdW and r²SCAN+rVV10 single points on a slab in VASP, 4 runs (64 atoms): 2,669 to 5,010 s each on 16 vCPUs (AMD EPYC).", "rev-vdW-DF2 test for spin in VASP, 4 runs (64 atoms): 1,634 to 2,045 s each on 16 vCPUs (AMD EPYC, Intel Xeon)."]}